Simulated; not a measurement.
{"formula": "Ba2ZnAs2", "space_group": "Ibam", "property": "Seebeck coefficient against doping and temperature", "of": {"carriers": "holes"}, "method": {"name": "Boltzmann equation at a constant relaxation time, on HSE06's bands with spin–orbit coupling, as our own script fitted them to its levels and r²SCAN's", "program": "The DFT code and BoltzTraP2 26.3.1", "known_error": "In our tests on 16 doped crystals with gaps under 1 eV in r²SCAN, it missed 66 measured coefficients by 20 μV/K in the median, and nine in ten by under 70."}, "notes": ["BoltzTraP2 interpolated the bands from 315 k-points that symmetry leaves distinct, and misses further points near the edges by about 1 meV.", "Each mass is that of one parabolic band with as many holes and the same conductivity or Seebeck coefficient. Those are of the holes alone, and count the undoped crystal's own among them.", "The values without an axis are for grains of all orientations side by side.", "While one sign of carrier conducts, the coefficient depends on how the relaxation time changes with energy, and not on its length. The second set of values has scattering in proportion to the density of states, which in doped crystals missed measurements by more, nearly always falling short, and sometimes had the wrong sign.", "The highest power factor is sought among the dopings of 10¹⁷ to 10²¹ per cm³ that give the coefficient the carriers' own sign, and leave the Fermi level within 0.5 eV of the gap.", "Doping only moves the Fermi level in the static crystal's bands, which is crude at 10²¹ per cm³. Phonon drag and polarons are left out, and whether the crystal can be so doped or so heated isn't calculated."], "caution": "Some of these results are doubtful; see the notes after them.", "structure": {"cell": {"a": 6.873, "b": 13.428, "c": 6.545}, "sites": [["Ba", "8j", 0.1959, 0.3609, 0], ["Zn", "4a", 0, 0, 0.25], ["As", "8j", 0.2012, 0.1074, 0]], "relaxed_in": "r²SCAN+rVV10", "starting_structure": "a measured one from the Crystallography Open Database"}, "values": {"net_doping_per_cm3": [1e+18, 1e+19, 1e+20, 1e+21], "seebeck_coefficient_microvolt_per_K": {"300 K": [602, 405, 222, 64], "600 K": [688, 490, 294, 103], "900 K": [680, 525, 328, 132]}, "seebeck_coefficient_with_scattering_by_density_of_states_microvolt_per_K": {"300 K": [497, 304, 144, 71], "600 K": [638, 441, 253, 98], "900 K": [528, 495, 302, 117]}, "seebeck_coefficient_by_axis_microvolt_per_K": {"a": {"300 K": [658, 461, 270, 86], "600 K": [729, 530, 331, 125], "900 K": [703, 556, 357, 153]}, "b": {"300 K": [533, 336, 154, 44], "600 K": [636, 439, 247, 103], "900 K": [536, 504, 312, 150]}, "c": {"300 K": [612, 416, 229, 61], "600 K": [688, 490, 293, 98], "900 K": [695, 521, 323, 124]}}, "conductivity_over_relaxation_time_1e18_per_ohm_m_s": {"300 K": [0.046, 0.46, 4.4, 38], "600 K": [0.04, 0.4, 3.9, 35], "900 K": [0.038, 0.36, 3.6, 32]}, "conductivity_over_relaxation_time_by_axis_1e18_per_ohm_m_s": {"a": {"300 K": [0.013, 0.14, 1.5, 20], "600 K": [0.017, 0.17, 1.8, 20], "900 K": [0.02, 0.19, 1.9, 19]}, "b": {"300 K": [0.026, 0.25, 2.0, 7.3], "600 K": [0.013, 0.13, 1.2, 7.7], "900 K": [0.012, 0.1, 0.98, 7.9]}, "c": {"300 K": [0.098, 0.98, 9.7, 86], "600 K": [0.089, 0.89, 8.8, 78], "900 K": [0.083, 0.8, 7.9, 70]}}, "undoped_seebeck_coefficient_microvolt_per_K": {"600 K": -4, "900 K": 11}, "undoped_seebeck_coefficient_with_scattering_by_density_of_states_microvolt_per_K": {"600 K": -732, "900 K": -426}, "undoped_seebeck_coefficient_by_axis_microvolt_per_K": {"a": {"600 K": -72, "900 K": -56}, "b": {"600 K": -613, "900 K": -521}, "c": {"600 K": 254, "900 K": 274}}, "undoped_conductivity_over_relaxation_time_1e18_per_ohm_m_s": {"600 K": 0.00017, "900 K": 0.012}, "undoped_conductivity_over_relaxation_time_by_axis_1e18_per_ohm_m_s": {"a": {"600 K": 7.8e-05, "900 K": 0.0066}, "b": {"600 K": 0.00012, "900 K": 0.0091}, "c": {"600 K": 0.00031, "900 K": 0.02}}, "undoped_carriers_of_each_sign_per_cm3": {"600 K": 2000000000000000.0, "900 K": 1.6e+17}, "fermi_level_below_the_valence_band_top_eV": {"300 K": [-0.1, -0.04, 0.02, 0.14], "600 K": [-0.28, -0.16, -0.04, 0.14], "900 K": [-0.47, -0.29, -0.11, 0.12]}, "conductivity_mass_in_electron_masses": {"300 K": [0.62, 0.62, 0.64, 0.74], "600 K": [0.7, 0.7, 0.71, 0.8], "900 K": [0.78, 0.78, 0.79, 0.87]}, "seebeck_mass_in_electron_masses": {"300 K": [2.3, 2.3, 2.5, 2.2], "600 K": [2.3, 2.3, 2.2, 1.9], "900 K": [2.0, 2.0, 2.0, 1.7]}, "highest_power_factor_over_relaxation_time_1e10_W_per_m_K2_s": {"300 K": 26, "600 K": 48, "900 K": 62}, "doping_at_that_power_factor_per_cm3": {"300 K": 3e+20, "600 K": 4e+20, "900 K": 6e+20}, "seebeck_coefficient_at_that_power_factor_microvolt_per_K": {"300 K": 144, "600 K": 173, "900 K": 180}, "gap_of_these_bands_eV": 1.11}, "ground_state": {"method": "r²SCAN+rVV10", "program": "dft", "energy_above_hull_meV_per_atom": 0, "magnetic_order": "none"}, "notes_on_the_results": {"notes": ["The bands are r²SCAN's, corrected by a fit to HSE06's own levels at 36 k-points. Near the edges the fit misses a point that is left out of it by about 2 meV, on average.", "The bands have a gap of 1.11 eV, against a gap of 0.86 eV in r²SCAN with spin–orbit coupling.", "Within 0.3 eV of their top, the valence bands have maxima at Γ (one valley), at Γ (one valley, 0.04 eV lower) and at the zone-boundary point k = (0, 1, 0) (one valley, 0.23 eV lower). Here k is in the reciprocal axes of the conventional cell. Valleys with a barrier of under 15 meV between them count as one.", "The undoped crystal's own electrons and holes change the coefficient by 10 μV/K or more up to 10¹⁸ per cm³ at 900 K, and the second set's often at heavier doping and lower temperature too. Those values hang on the gap, and on giving electrons and holes the same relaxation time.", "The undoped values hang on the gap, and the coefficient above all on the assumption that electrons and holes have the same relaxation time. At 900 K the two sets disagree even in its sign, so the bands alone don't settle it. At 600 K they hold only for a perfect crystal, since a real one's defects can outnumber so few carriers. At 600 K the coefficient can be tens of μV/K off, since the sums count no state over 18 kT from the Fermi level. At 300 K the gap is too wide for the sums to give them.", "The remaining notes are on the crystal's structure and ground state.", "Learned potentials relaxed some other structures of this formula and put them higher, and DFT didn't calculate them, so one may still be lower.", "At its size, the gap in r²SCAN+rVV10 is typically 20 to 40% too narrow, by our tests, and can be under half the real one."]}, "run_times": {"this_property": ["r²SCAN single point, 2 runs (10 atoms): 10 s (32 k-points) and 14 s (128 k-points) on 4 vCPUs (AMD EPYC).", "r²SCAN single point with band energies (10 atoms, 75 k-points, bands at 97 k-points): 16 s on 16 vCPUs (AMD EPYC).", "r²SCAN single point with band energies (10 atoms, 75 k-points, bands at 30 k-points): 16 s on 4 vCPUs (AMD EPYC).", "r²SCAN+SOC single point with band energies, 8 runs (10 atoms, 72 k-points): from 13 s (bands at 6 k-points) to 48 s (bands at 94 k-points) on 16 vCPUs (AMD EPYC), summing to 3.5 min.", "Gaussian-process model of a hybrid's correction to the bands, 3 runs: 1 to 2 s each on 4 vCPUs (AMD EPYC), summing to 5 s.", "HSE06+SOC single point with band energies, 2 runs (10 atoms, 16 k-points, light settings): 2.4 min (bands at 12 k-points) and 3.5 min (bands at 18 k-points) on 16 vCPUs (AMD EPYC).", "BoltzTraP2, band interpolation and Boltzmann transport (10 atoms, 9 bands, 315 irreducible k-points): 10 s on 4 vCPUs (AMD EPYC).", "BoltzTraP2, band interpolation and search for valleys (10 atoms, 9 bands, 315 irreducible k-points): 7 s on 4 vCPUs (AMD EPYC).", "Together these used 2.6 vCPU-hours."]}}